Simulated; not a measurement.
{"formula": "BaPt4B4", "space_group": "I4/m", "property": "optical response and colour of a metal", "method": {"name": "r²SCAN", "program": "dft", "known_error": "In our tests on 21 metals, its reflectance near 633 nm missed the measured one by 4 percentage points in the median, but by 19 to 28 in copper, TiN and AuAl₂, and in an earlier test by 38 in VN."}, "notes": ["The spectrum is that of independent particles, without local fields or spin–orbit coupling. The free electrons' damping isn't calculated, but taken as 0.1 eV. The transitions between bands are smeared by 0.1 eV, and their lifetimes, which would smooth peaks and dips, are left out.", "A reflectance is a flat surface's at normal incidence, and the colour is that of its mirror reflection in daylight. They and ε are means over polarisations. The film is free-standing and has that mean ε, and the sunlight is AM1.5G. The sphere is far smaller than the wavelength, and a value for a range is a mean over photon energy.", "The lowest plasmon is taken as the first energy at which ε₁ rises through zero with an ε₂ under 2, or under 5 if that zero is sharp. The strongest peak of energy loss can lie far higher. Over 8 eV ε₁ often grazes zero, so the plasmon can be many eV wide, and another zero could have counted. Its energy hasn't been tested against measurement."], "values": {"unscreened_plasma_energy_of_free_electrons_eV": 3.53, "least_unscreened_plasma_energy_over_polarisations_eV": 2.78, "polarisation_of_plasmon_and_onset": "along c", "lowest_plasmon_eV": 16.79, "interband_onset_eV": null, "reflectance_percent": {"450 nm": 49, "550 nm": 51, "633 nm": 52, "650 nm": 54}, "permittivity_at_633_nm": {"ε1": 0.12, "ε2": 18}, "interband_ε2": {"0.5 eV": 39, "0.75 eV": 40, "1 eV": 38, "1.25 eV": 31, "1.5 eV": 24, "2 eV": 17, "3 eV": 13, "5 eV": 6.2}, "colour_CIELAB": {"L*": 77, "a*": 0, "b*": 1, "C*": 1}, "sunlight_absorbed_by_an_opaque_piece_percent": 45, "daylight_through_a_10_nm_film_percent": 26, "width_of_hyperbolic_range_eV": 0.0, "absorption_of_a_small_sphere_in_water_um2_per_um3": {"400 to 700 nm": 15, "700 to 1350 nm": 4.8}, "mean_interband_ε2_from_800_to_2500_nm": 34}, "structure": {"cell": {"a": 8.499, "c": 3.534}, "sites": [["Ba", "2a", 0, 0, 0], ["Pt", "8h", 0.166, 0.4162, 0], ["B", "8h", 0.2249, 0.6759, 0]], "relaxed_in": "r²SCAN", "starting_structure": "a calculated one from the Alexandria database"}, "ground_state": {"method": "r²SCAN", "program": "dft", "energy_above_hull_meV_per_atom": 77, "magnetic_order": "none"}, "notes_on_the_results": {"notes": ["The free electrons' plasma energy is 3.53 eV (2.8 across c and 4.7 along c). The plasmon is given for light polarised along c, where the crystal conducts best. That polarisation's ε₁ first rises through zero at 4.42 eV, but with an ε₂ of 5.3 that is too damped to count as a plasmon. The lowest zero that is sharp, or has little loss, is the plasmon at 16.79 eV.", "Up to 8 eV, the mean ε₂ of the transitions between bands has a local peak of 7.7 at 5.6 eV. For light polarised along c, the ε₂ of the transitions between bands is already over 1 at 0.3 eV, the lowest energy that is looked at, so no onset is given. A clear window, in which it stays under 1 just above the plasmon, is looked for only where the plasmon lies under 5 eV.", "At 633 nm, by axis, ε is 4.3 + 17i across c and −8.1 + 19i along c. Depending on the polarisation, it reflects 47% across c and 63% along c, a contrast of 16 points.", "Between 0.5 and 5 eV, a small sphere of it in water absorbs with its most prominent peak at 4.40 eV, where its cross-section for each volume is 62 μm² per μm³ and ε is −0.13 + 5.3i for the polarisation that absorbs most. The sphere's plasmon needs ε₁ near −3.5 and a small ε₂.", "From 0.49 eV to 3.54 eV, ε₁ is negative for one polarisation and positive for another, and that is the widest of several such stretches. But to count as hyperbolic it has to be larger in size than ε₂ in both, and no such range is 0.05 eV wide. Within that stretch it comes nearest at 1.64 eV, where ε is 7.4 + 20i across c and −12 + 28i along c."]}, "run_times": {"this_property": ["r²SCAN single point with independent-particle optics (9 atoms, 648 k-points, 113 bands, k·p interpolation between the k-points): 65 s on 4 vCPUs (Intel Xeon)."]}}